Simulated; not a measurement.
{"formula": "Y3CoAl", "space_group": "C2/m", "property": "plasma frequency and Fermi velocity", "method": {"name": "r²SCAN", "program": "The DFT code and BoltzTraP2 26.3.1", "known_error": "In our tests on 28 metals, its plasma frequencies missed the measured ones by 13% in the median and were mostly too high, most of all in the magnets Fe and FeSn, at 1.7 and 2.6 times the measured."}, "notes": ["BoltzTraP2 interpolated the bands from 892 irreducible k-points. The sums over the Fermi surface are at 300 K, without spin–orbit coupling. The plasma frequency is Drude's, unscreened. All electrons are taken to have one mean free path λ, which isn't calculated. Correlations that make electrons heavier are left out.", "These are the figures of the magnetic order that is given, and can change much with that order.", "The remaining notes are on the crystal's structure and ground state.", "r²SCAN puts the magnetic metals Cr, Fe and Co too low in energy beside many of their compounds, so one that has been made can seem unstable, most of all where that element is among its competing phases.", "r²SCAN can give a metal moments that are too large, or that the real one lacks, and can choose the wrong order."], "structure": {"cell": {"a": 10.072, "b": 6.352, "c": 8.623, "beta": 115.81}, "sites": [["Y", "4i", 0.0199, 0, 0.2276], ["Y", "4i", 0.2986, 0, 0.6702], ["Y", "4i", 0.3147, 0, 0.1333], ["Co", "4g", 0, 0.32, 0], ["Al", "4h", 0, 0.2944, 0.5]], "relaxed_in": "r²SCAN", "starting_structure": "a calculated one from the Alexandria database"}, "values": {"plasma_frequency_eV": 1.86, "rms_fermi_velocity_1e5_m_per_s": 2.25, "resistivity_times_mean_free_path_1e-16_ohm_m2": 34.5, "lowest_plasma_frequency_eV": 1.34, "highest_plasma_frequency_eV": 2.36, "resistivity_times_mean_free_path_along_best_axis_1e-16_ohm_m2": 20.7, "resistivity_times_mean_free_path_along_worst_axis_1e-16_ohm_m2": 62.5}, "ground_state": {"method": "r²SCAN", "program": "dft", "energy_above_hull_meV_per_atom": 90, "magnetic_order": "antiferromagnetic"}, "notes_on_the_results": {"notes": ["The plasma frequency is 2.36 eV along b, 1.73 at 5° from the normal to the bc plane and 1.34 at 5° from c, with a root mean square of 1.86. On their own k-mesh, these sums have 0.65 states per eV and atom at the Fermi level.", "The resistivity times λ is 20.7 × 10⁻¹⁶ Ω m² along b, 43.7 at 3° from the normal to the bc plane and 62.5 at 3° from c, with a harmonic mean of 34.5."]}, "run_times": {"this_property": ["r²SCAN single point with band energies, 8 runs (20 atoms, 200 k-points, spin-polarised): from 88 s (bands at 57 k-points) to 5.9 min (bands at 320 k-points) on 16 vCPUs, summing to 28 min.", "BoltzTraP2, band interpolation and Boltzmann transport, 4 runs (20 atoms, 28 bands): from 4 s (57 irreducible k-points) to 8 s (892 irreducible k-points) on 4 vCPUs, summing to 21 s.", "Together these used 7.4 vCPU-hours."]}}